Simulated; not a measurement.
{"formula": "K4SrSi3O9", "space_group": "Ama2", "property": "orbital make-up of the electronic states", "method": {"name": "r²SCAN, with Löwdin's projections of the states", "program": "our DFT code", "known_error": "In our tests on 61 crystals, our DFT code and VASP agreed within 0.05 eV on a centre and 1 point on a share nine times in ten, but another choice of orbitals often changes a share by 10 to 60% of itself, and typically moves a centre by 0.1 eV, or by 0.3 for an early metal's d and 0.7 for a metal's p."}, "notes": ["Our DFT code projects the states on free atoms' orbitals, made orthogonal by Löwdin's method, and our own script averages over energy, so counts and shares are approximate.", "A shell's centre is the mean energy of the middle 80% of its filled states, over all its element's atoms, and its marks are the means around their 10% and 90% points. Its count includes its share of the bonds, so a formally empty shell has one too.", "What a shell has below the lowest energy that is counted, as in the 2s bands of N, O and F, is left out, so its count can be short.", "Energies are from the valence-band top, and states are counted down to −12 eV, or −17 for K 3p. A shell may have gaps between its marks, so its centre is a mean and needn't be a level. Weight in a distant band can pull a mark far out, and the centre too.", "The shares of the highest filled and the lowest empty state are means over any states that are degenerate with them. Those within 0.3 eV can differ, since a flatter band nearby can outweigh that state.", "The empty d shell of Sr is projected on for the shares, and not for the counts.", "The d shell of Sr is wide enough to take in part of the neighbours' states, so its weight in the filled states can be too high.", "The remaining notes are on the crystal's structure and ground state.", "The gap in r²SCAN is typically 20 to 30% too narrow, by our tests."], "caution": "Some of these results are doubtful; see the notes after them.", "structure": {"cell": {"a": 10.999, "b": 7.945, "c": 11.919}, "sites": [["K", "4a", 0, 0, 0], ["K", "4a", 0, 0, 0.4441], ["K", "4b", 0.25, 0.0539, 0.6566], ["K", "4b", 0.25, 0.2234, 0.9491], ["Sr", "4b", 0.25, 0.4901, 0.7099], ["Si", "4b", 0.25, 0.2758, 0.4089], ["Si", "8c", 0.0311, 0.3057, 0.2305], ["O", "4a", 0, 0, 0.6847], ["O", "4b", 0.25, 0.074, 0.4192], ["O", "4b", 0.25, 0.378, 0.524], ["O", "8c", 0.0903, 0.2802, 0.778], ["O", "8c", 0.1027, 0.2134, 0.1314], ["O", "8c", 0.1289, 0.3385, 0.3362]], "relaxed_in": "r²SCAN", "starting_structure": "a calculated one from the Materials Project"}, "values": {"filled_shells": {"K 3p": {"electrons_per_atom": 6.0, "centre_eV": -11.78, "lower_mark_eV": -12.1, "upper_mark_eV": -11.4}, "Si 3p": {"electrons_per_atom": 0.9, "centre_eV": -3.85, "lower_mark_eV": -7.1, "upper_mark_eV": -1.3}, "O 2p": {"electrons_per_atom": 5.2, "centre_eV": -2.01, "lower_mark_eV": -5.3, "upper_mark_eV": -0.4}}, "shares_within_0.3_eV_of_the_valence_band_top_percent": {"O 2p": 96, "Si 3p": 1, "the rest": 3}, "shares_within_0.3_eV_of_the_conduction_band_bottom_percent": {"Sr 4d": 3, "O 2p": 3, "the rest": 94}, "shares_of_the_highest_filled_state_percent": {"O 2p": 97, "Si 3p": 1, "the rest": 2}, "shares_of_the_lowest_empty_state_percent": {"Sr 4d": 3, "O 2p": 1, "the rest": 96}}, "ground_state": {"method": "r²SCAN", "program": "our DFT code", "energy_above_hull_meV_per_atom": 0, "magnetic_order": "none"}, "notes_on_the_results": {"notes": ["The highest energy at which K 3p holds most of the states is −11.31 eV, and the next band begins 3.10 eV above that.", "The rest of the states lies in shells that aren't named, such as most elements' outer s, or in no orbital, as between the atoms. At the conduction-band bottom it is so large that the named shells are a poor description. Most metals' empty p shells aren't projected on, so their neighbours' counts and shares take in part of that weight."]}, "run_times": {"this_property": ["Our DFT code, r²SCAN single point with density of states, 2 runs (34 atoms, 48 k-points, 405-point k-mesh for the density of states): 2.0 to 2.2 min each on 16 vCPUs (AMD EPYC).", "Of these, the runs added for the analysis of the shells (methods run: r²SCAN) used 33 vCPU-minutes.", "Of these, the runs added for the analysis of the band edges (methods run: r²SCAN) used 35 vCPU-minutes.", "A calculation may also rest on runs that weren't added for it."]}}